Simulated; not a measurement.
{"formula": "Tl4BiCl7", "space_group": "C2/m", "property": "effective masses", "method": {"name": "r²SCAN+rVV10 without spin–orbit coupling or phonons, as the bare bands' conductivity masses, averaged over each edge's carriers at 300 K", "program": "The DFT code and BoltzTraP2 26.3.1", "known_error": "Without spin–orbit coupling, masses in compounds of Tl, Pb, Bi, Po or At can be far off, and in our tests on two lead chalcogenides were about four times the measured ones or more."}, "notes": ["The layers lie in the ab plane.", "A carrier's mass is the harmonic mean over directions.", "The distance to the next band is the least at one k-point, among the states within 0.1 eV of the edge.", "Spin–orbit coupling on its heavy atoms can change the masses markedly.", "Values are capped at 50 mₑ. A heavier mass is only rough, and the interpolation's noise can make it far too light.", "Coordinates of k are in the reciprocal axes of the conventional cell.", "The remaining notes are on the crystal's structure and ground state.", "Without spin–orbit coupling, the gap in r²SCAN+rVV10 of a compound of Pb, Bi or Po can be far wider than the real one, as it is in PbTe and Bi₂Te₃.", "With spin–orbit coupling a gap in r²SCAN+rVV10 is usually too narrow, so it needn't be nearer the real one than the gap without."], "structure": {"cell": {"a": 19.53, "b": 5.357, "c": 7.191, "beta": 103.87}, "sites": [["Tl", "4i", 0.2983, 0, 0.7816], ["Tl", "4i", 0.4166, 0, 0.3668], ["Bi", "2a", 0, 0, 0], ["Cl", "2b", 0, 0.5, 0], ["Cl", "4i", 0.0765, 0, 0.3634], ["Cl", "4i", 0.124, 0, 0.8915], ["Cl", "4i", 0.2719, 0, 0.3449]], "relaxed_in": "r²SCAN+rVV10", "starting_structure": "a calculated one from the Alexandria database"}, "values": {"electron_mass_mₑ": 0.31, "electron_masses_by_direction_mₑ": {"along b": 0.1, "along c": "over 50", "normal to the bc plane": "over 50"}, "electron_mass_within_layers_mₑ": 0.21, "electron_density_of_states_mass_mₑ": 3.2, "effective_density_of_conduction_states_at_300_K_per_cm3": 1.4e+20, "conduction_bottom_at": "zone-boundary point k = (0.5, 0.5, −0.5)", "distance_to_the_next_conduction_band_eV": 1.19, "hole_mass_mₑ": 1.6, "hole_masses_by_direction_mₑ": {"along b": 0.92, "at 12° from the normal to the ab plane": 1.8, "at 12° from a": 4.0}, "hole_mass_within_layers_mₑ": 1.5, "hole_density_of_states_mass_mₑ": 2.5, "effective_density_of_valence_states_at_300_K_per_cm3": 9.9e+19, "valence_top_at": "near k = (0, 0.44, 0)", "distance_to_the_next_valence_band_eV": 0.31}, "ground_state": {"method": "r²SCAN+rVV10", "program": "dft", "energy_above_hull_meV_per_atom": 64, "magnetic_order": "none"}, "notes_on_the_results": {"notes": ["Electrons, whose edge lies at the zone-boundary point k = (0.5, 0.5, −0.5): 0.10 mₑ along b, 65 along c and over 1500 normal to the bc plane, with a harmonic mean of 0.31. Within the layers the mass runs from 0.10 mₑ along b to 690 along a, with a harmonic mean of 0.21. Their density-of-states mass, with all bands and valleys, is 3.21 mₑ. At the edge's own wavevector, the next band lies 1.32 eV higher. Among the states within 0.1 eV of the edge, that vertical distance falls to about 1.19 eV."]}, "run_times": {"this_property": ["r²SCAN+rVV10 single point with band energies, 6 runs (12 atoms, 36 k-points): from 4 s (bands at 50 k-points) to 11 s (bands at 237 k-points) on 16 vCPUs (AMD EPYC), summing to 49 s.", "r²SCAN+rVV10 single point with band energies (12 atoms, 36 k-points, bands at 2 k-points): 5 s on 4 vCPUs (AMD EPYC).", "BoltzTraP2, band interpolation and Boltzmann transport (12 atoms, 4 bands, 735 irreducible k-points): 30 s on 4 vCPUs (AMD EPYC).", "Together these used 15 vCPU-minutes."]}}